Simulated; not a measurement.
{"formula": "Y5Rh3", "space_group": "P4/ncc", "property": "electric field gradients and quadrupole couplings", "method": {"name": "r²SCAN", "program": "dft", "known_error": "In our tests on 74 crystals, 83 quadrupole couplings of various elements lay typically 10% from the measured ones, and within 25% four times in five, though small ones can be far off."}, "notes": ["The gradients are for atoms at rest. Vzz is the tensor's principal value of largest size. A site's number counts its element's sites in the structure's order."], "caution": "Some of these results are doubtful; see the notes after them.", "values": {"sites": {"Y1": {"Vzz_1e21_V_per_m2": 3.49, "asymmetry": 0.0}, "Y2": {"Vzz_1e21_V_per_m2": 2.52, "asymmetry": 0.78}, "Rh1": {"Vzz_1e21_V_per_m2": -10.0, "asymmetry": 0.0, "Vzz_axis": "along c (towards a neighbouring Rh)"}, "Rh2": {"Vzz_1e21_V_per_m2": -8.64, "asymmetry": 0.42, "Vzz_axis": "at 89° to its shortest bond (to Y)"}}}, "structure": {"origin_choice": 2, "cell": {"a": 10.897, "c": 6.374}, "sites": [["Y", "4b", 0.75, 0.25, 0], ["Y", "16g", 0.0417, 0.1603, 0.1135], ["Rh", "4c", 0.25, 0.25, 0.3648], ["Rh", "8f", 0.0963, 0.9037, 0.25]], "relaxed_in": "r²SCAN", "starting_structure": "a calculated one from the Alexandria database"}, "ground_state": {"method": "r²SCAN", "program": "dft", "energy_above_hull_meV_per_atom": 0, "magnetic_order": "none"}, "notes_on_the_results": {"notes": ["By Löwdin's projections, Rh1's d orbitals hold 8.49 electrons, and dxy + dx²−y² − (dxz + dyz)/2 − dz² is +0.08, with z along the axis of Vzz; Rh2's d orbitals hold 8.51 electrons, and dxy + dx²−y² − (dxz + dyz)/2 − dz² is −0.01, with z along the axis of Vzz. These counts move charge from anions to cations, so they compare only between sites with like neighbours, and to about 0.03 electron. A positive imbalance makes Vzz more positive, but uneven p orbitals, which aren't counted, often outweigh it.", "At Y1 and Y2, a coarser mesh of k-points may change the gradient by up to a quarter, or by 0.04 × 10²¹ V/m² where it is small.", "The remaining notes are on the crystal's structure and ground state.", "Learned potentials relaxed some other structures of this formula and put them higher, and DFT didn't calculate them, so one may still be lower."]}, "run_times": {"this_property": ["r²SCAN single point with electric field gradients, 2 runs (32 atoms): 19 s (72 k-points) and 21 s (128 k-points) on 16 vCPUs (Intel Xeon).", "r²SCAN single point (32 atoms, 128 k-points): 45 s on 16 vCPUs (Intel Xeon).", "Together these used 23 vCPU-minutes."]}}